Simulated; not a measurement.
{"formula": "HfTi5Zn4", "space_group": "P4/mmm", "property": "plasma frequency and Fermi velocity", "method": {"name": "r²SCAN", "program": "The DFT code and BoltzTraP2 26.3.1", "known_error": "In our tests on 28 metals, its plasma frequencies missed the measured ones by 13% in the median and were mostly too high, most of all in the magnets Fe and FeSn, at 1.7 and 2.6 times the measured."}, "notes": ["BoltzTraP2 interpolated the bands from 2100 irreducible k-points. The sums over the Fermi surface are at 300 K, without spin–orbit coupling. The plasma frequency is Drude's, unscreened. All electrons are taken to have one mean free path λ, which isn't calculated. Correlations that make electrons heavier are left out."], "structure": {"cell": {"a": 3.104, "c": 16.79}, "sites": [["Hf", "1a", 0, 0, 0], ["Ti", "1d", 0.5, 0.5, 0.5], ["Ti", "2h", 0.5, 0.5, 0.1207], ["Ti", "2h", 0.5, 0.5, 0.3122], ["Zn", "2g", 0, 0, 0.2173], ["Zn", "2g", 0, 0, 0.4064]], "relaxed_in": "r²SCAN", "starting_structure": "a calculated one from the Alexandria database"}, "values": {"plasma_frequency_eV": 2.32, "rms_fermi_velocity_1e5_m_per_s": 2.43, "resistivity_times_mean_free_path_1e-16_ohm_m2": 25.1, "lowest_plasma_frequency_eV": 0.93, "highest_plasma_frequency_eV": 2.76, "resistivity_times_mean_free_path_along_best_axis_1e-16_ohm_m2": 18.2, "resistivity_times_mean_free_path_along_worst_axis_1e-16_ohm_m2": 103}, "ground_state": {"method": "r²SCAN", "program": "dft", "energy_above_hull_meV_per_atom": 47, "magnetic_order": "none"}, "notes_on_the_results": {"notes": ["The plasma frequency is 2.76 eV in the ab plane and 0.93 along c, with a root mean square of 2.32. On their own k-mesh, these sums have 0.56 states per eV and atom at the Fermi level.", "The resistivity times λ is 18.2 × 10⁻¹⁶ Ω m² in the ab plane and 103 along c, with a harmonic mean of 25.1."]}, "run_times": {"this_property": ["r²SCAN single point with band energies (10 atoms, 324 k-points, bands at 63 k-points): 19 s on 4 vCPUs (AMD EPYC).", "r²SCAN single point with band energies, 9 runs (10 atoms, 324 k-points): from 11 s (bands at 144 k-points) to 34 s (bands at 330 k-points) on 16 vCPUs, summing to 3.2 min.", "BoltzTraP2, band interpolation and Boltzmann transport, 5 runs (10 atoms): from 3 s (8 bands, 63 irreducible k-points) to 41 s (9 bands, 2,100 irreducible k-points) on 4 vCPUs (AMD EPYC), summing to 64 s.", "Together these used 56 vCPU-minutes."]}}